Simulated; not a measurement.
{"formula": "InSe", "space_group": "P6_3/mmc", "property": "electric field gradients and quadrupole couplings", "method": {"name": "r²SCAN+rVV10", "program": "dft", "known_error": "In our tests on 74 crystals, 83 quadrupole couplings of various elements lay typically 10% from the measured ones, and within 25% four times in five, though small ones can be far off."}, "notes": ["The gradients are for atoms at rest. Vzz is the tensor's principal value of largest size. A coupling is the size of eQVzz/h, for the isotope's tabulated quadrupole moment Q (Stone, IAEA, INDC(NDS)-0833, 2021).", "Spin–orbit coupling is left out, which can move the gradients at and beside In. In our tests it moved some heavy elements' by next to nothing, and Bi's in Bi₂Se₃ by over half."], "caution": "The crystal's structure or ground state is in some doubt; see the notes after the results.", "structure": {"cell": {"a": 4.017, "c": 16.929}, "sites": [["In", "4f", "1/3", "2/3", 0.1677], ["Se", "4f", "1/3", "2/3", 0.5928]], "relaxed_in": "r²SCAN+rVV10", "starting_structure": "a calculated one from the Materials Project"}, "values": {"sites": {"In": {"Vzz_1e21_V_per_m2": -11.9, "asymmetry": 0.0, "Vzz_axis": "along c (towards a neighbouring In)", "isotope": "115In", "quadrupole_coupling_size_MHz": 222, "highest_NQR_line_MHz": 37.0}, "Se": {"Vzz_1e21_V_per_m2": -6.84, "asymmetry": 0.0}}}, "ground_state": {"method": "r²SCAN+rVV10", "program": "dft", "energy_above_hull_meV_per_atom": 0, "magnetic_order": "none"}, "notes_on_the_results": {"notes": ["By Löwdin's projections, In's p orbital along the axis of Vzz holds 0.70 electrons, and the two across it 0.49 each on average. These counts move charge from anions to cations, so they compare only between sites with like neighbours, and to about 0.03 electron. They can explain a change of tens of percent in a gradient, but no smaller one.", "The remaining notes are on the crystal's structure and ground state.", "At its size, the gap in r²SCAN+rVV10 is typically 20 to 40% too narrow, by our tests, and can be under half the real one."]}, "run_times": {"this_property": ["r²SCAN+rVV10 single point with electric field gradients (8 atoms, 243 k-points): 8 s on 4 vCPUs (AMD EPYC).", "r²SCAN+rVV10 single point (8 atoms, 243 k-points): 13 s on 4 vCPUs (AMD EPYC).", "Together these used 84 vCPU-seconds."]}}